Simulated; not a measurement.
{"formula": "Sc3Ni2Cu", "space_group": "P4/mmm", "property": "Bader charges", "method": {"name": "r²SCAN, with Bader's analysis of the density", "program": "our DFT code", "known_error": "In our tests on over 100 crystals, our DFT code's and VASP's mean charges of an element differed by 0.01 e in the median, and by about 0.3 e at most, in perchlorates, where our DFT code's match a calculation with all the electrons."}, "notes": ["A Bader charge is not an oxidation state: in a salt it's usually smaller, and in an alloy it also counts how the atoms share the space.", "Our own script averages the atoms' charges, and gives any maximum of the density on a bond between two like atoms of a non-metal or metalloid to those atoms.", "Electrons between the atoms, as in an electride, count as an atom's unless the density has a maximum there."], "values": {"mean_charges_e": {"Sc": 1.49, "Ni": -1.55, "Cu": -1.36}, "mean_basin_volumes_Å3": {"Sc": 11.1, "Ni": 20.8, "Cu": 21.3}}, "structure": {"cell": {"a": 3.168, "c": 9.579}, "sites": [["Sc", "1a", 0, 0, 0], ["Sc", "2g", 0, 0, 0.3254], ["Ni", "2h", 0.5, 0.5, 0.1625], ["Cu", "1d", 0.5, 0.5, 0.5]], "relaxed_in": "r²SCAN", "starting_structure": "a calculated one from the Alexandria database"}, "ground_state": {"method": "r²SCAN", "program": "our DFT code", "energy_above_hull_meV_per_atom": 0, "magnetic_order": "none"}, "run_times": {"this_property": ["Our DFT code, r²SCAN single point with Bader charges (6 atoms, 968 k-points): 16 s on 4 vCPUs (AMD EPYC)."]}}